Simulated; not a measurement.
{"formula": "BiMnO3", "space_group": "C2/c", "property": "the optical frequencies, with the atoms that move in each", "method": {"name": "lattice dynamics at Γ, starting from the crystal as relaxed in revPBE", "program": "our DFT code", "run_in": "revPBE", "as_run": ["Our DFT code calculated the vibrations at Γ by perturbation theory in revPBE, for the relaxed crystal, in its magnetic order."], "in_general": "The harmonic frequencies at the zone centre of the primitive cell are calculated in the ground state's own method and magnetic order, for a metal or an insulator. They leave out the longitudinal shift, anharmonicity and the rest of the zone, so they can't show that a crystal is stable. Against 15 or more crystals' measurements, r²SCAN's and HSE06's highest frequency was typically 2 or 3% off, more if soft. Our DFT code gives the force constants, or VASP the forces on displaced atoms, from which our own scripts take them. The scripts impose the crystal's symmetry and the acoustic sum rule, and find the modes.", "caveats": ["The ground state's runs didn't search the filling of the open d or f shell, so a state of lower energy, perhaps with a gap, may have been missed."]}, "notes": ["Our DFT code calculated the vibrations at Γ by perturbation theory in revPBE, for the relaxed crystal, in its magnetic order."], "values": {"lowest_optical_vibration_at_Γ_in_cm⁻¹": 40, "highest_vibration_at_Γ_without_the_longitudinal_shift_in_cm⁻¹": 498}, "structure": {"cell": {"a": 9.715, "b": 5.688, "c": 9.882, "beta": 109.48}, "sites": [["Bi", "8f", 0.1363, 0.2005, 0.6316], ["Mn", "4c", 0.25, 0.25, 0], ["Mn", "4e", 0, 0.2375, 0.25], ["O", "8f", 0.0911, 0.1916, 0.0857], ["O", "8f", 0.1507, 0.4632, 0.3658], ["O", "8f", 0.1467, 0.0307, 0.8427]], "relaxed_in": "revPBE", "starting_structure": "a calculated one from the Materials Project"}, "notes_on_the_results": {"notes": ["Optical vibrations at Γ in cm⁻¹, each with the element that has the largest share of its kinetic energy: 40 (76% Bi), 52 (81% Bi), 61 (81% Bi), 63 (93% Bi), 69 (55% O), 74 (74% Bi), 83 (77% Bi), 84 (42% O), 85 (94% Bi), 89 (87% Bi), 89 (95% Bi), 116 (77% O), 132 (39% Bi), 146 (53% O), 174 (48% O), 174 (91% O), 180 (63% O), 194 (91% O), 195 (49% Mn), 208 (73% O), 217 (75% O), 227 (66% Mn), 230 (77% O), 231 (51% Mn), 240 (49% Mn), 253 (69% Mn), 265 (84% O), 266 (69% O), 268 (71% Mn), 279 (60% Mn), 285 (51% O), 291 (63% O), 294 (52% Mn), 313 (95% O), 315 (87% O), 317 (56% O), 318 (98% O), 323 (70% O), 324 (66% O), 326 (59% O), 348 (86% O), 349 (94% O), 353 (90% O), 357 (90% O), 361 (90% O), 362 (78% O), 391 (98% O), 394 (88% O), 403 (99% O), 432 (94% O), 434 (100% O), 440 (98% O), 452 (90% O), 460 (98% O), 470 (95% O), 473 (94% O), 498 (95% O).", "Each element's frequency in cm⁻¹, if one of its atoms moved in every primitive cell, all in step, with the other atoms held, as a root mean square over sites and directions: Bi 106, Mn 257 and O 329. The root mean square of all the frequencies at Γ, with the three acoustic ones as zero, is 283 cm⁻¹."]}, "run_times": {"this_calculation": ["Our DFT code, revPBE DFPT Γ-point phonons with their ground state (20 atoms, 375 k-points, spin-polarised): 3.3 h on 16 vCPUs (Intel Xeon)."]}}